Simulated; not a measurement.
{"fragment": "H2O", "formula": "H2O", "covered_by": "Cl*, 6 in the cell, or 5.6 a nm²", "face": "Rh(211)", "about": "Part of a network of reactions for the thermal atomic layer deposition of Rh on itself. The slab was cut from the crystal at rev-vdW-DF2's lattice (a = 3.811 Å), and is 8.4 Å thick, with its lowest 50% of atoms held. It has (111) terraces three atoms wide, between (100) steps. In rev-vdW-DF2's tests of this slab with Cl, CO and an adatom, a finer k-mesh than the energies' moved an energy of adsorption by up to 0.02 eV (1.3%), a wider cell (where the site was the same) by 0.006 eV (0.4%), and more held layers by 0.03 eV (1.7%), where the percentages are of those energies' mean size. The clean slab has no moment in rev-vdW-DF2, but r²SCAN+rVV10 has a magnetic state that is 2 meV an atom lower, which isn't used.", "method": "Plane-wave PAW DFT in our DFT code. rev-vdW-DF2 made the structures and vibrations, from starts that learned potentials proposed, and r²SCAN+rVV10, optB88-vdW and RPBE are single points on those structures. optB88-vdW is close kin to rev-vdW-DF2, so their agreement shows little. RPBE has no dispersion, so it binds large fragments too weakly, to the slab and to each other. A star marks what is adsorbed. Energies are electronic, with no zero-point energy unless they say so. PET-MAD ran with D3 dispersion. The slab is Rh72, with its lowest 36 atoms held, in a cell of 1.07 nm² by 22.5 Å, with a dipole correction. Its k-mesh is 2×2 shifted for structures and 3×3 for energies, which are extrapolated from a Gaussian smearing of 0.2 eV. Each energy had a search for lower electronic states. rev-vdW-DF2's also tested for a magnet, and the other methods have spin only where it found one. In a bond or a structure the slab's atoms are marked (s) and the layer's (l), and z is from the slab's highest atom under the layer alone. Atoms count as bonded within 1.22 times the sum of their covalent radii plus 0.1 Å, and hollows of different stacking aren't told apart. Wavenumbers are with the slab held still, so by the reduced mass the stretch of a bond to one of its atoms is too low, by up to about half where that atom is much the lighter. The layer is held still too, so the stretch of a heavy atom's bond to one of its light atoms can be several times too low. The layer's copies are spectators, and whatever the equation names is added to them. Every structure has that same count, which stay whole on the slab but are arranged anew, and its energy is taken against the layer alone, as its own search arranged it, which needn't be the lowest way. What is added can squeeze the spectators into the rest of a small cell, which can cost more than on a wide face at this coverage. Only a metal atom that is added, bare or in a complex, may bond to spectators, and not if one of its ligands is their like. Any other bond to one counts as another species, and so as another step. Whether such a layer would form, or last at a process's temperature, isn't tested here.", "the_layer_alone_in_rev-vdW-DF2": {"copies_by_their_bonds": {"Cl to 3 Rh": 3, "Cl to 2 Rh": 3}}, "known_errors": ["Against 9 binding energies of H, O and small molecules on Ru, Rh and Ir, derived from measurements, the mean absolute error was 0.33 eV (29% of the mean size) in rev-vdW-DF2, 0.49 (43%) in r²SCAN+rVV10, 0.33 (29%) in optB88-vdW and 0.29 (25%) in RPBE. In rev-vdW-DF2, all of them were too strong. RPBE's error is mostly that of NH₃ and two alkanes, which it binds too weakly or not at all. In rev-vdW-DF2, 7 differences between them of over 0.2 eV (0.61 on average) were 25% off, and 100% had the right sign. So rev-vdW-DF2 missed our pass mark (0.2 eV and 25%, with differences under 50% off and 85% right in sign). Trends between faces are barely tested. No measured case had a halogen, a precursor or a large ligand, or was on Mo or a compound.", "That check is of clean faces. Among spectators only two values were checked, water's binding among O on Ru and CO's barrier to burning among O on Rh (with 0.44 of a layer, against the measured 0.5), and the mean absolute error was 0.18 eV (20% of the mean size) in rev-vdW-DF2, 0.33 (37%) in r²SCAN+rVV10, 0.18 (21%) in optB88-vdW and 0.27 (30%) in RPBE. These are too few for a pass.", "A lower arrangement may exist. A fragment that is no step's reactant has seldom had such a start.", "Of 161 random states and tops on covered faces, a search twice as long from another seed found one lower by over 0.1 eV for 29 (18%), by 1.12 eV at most, and only a higher one for 25. It found one for 1 of the 2 that had none.", "In 14 random cases with no spin in the narrower cells, VASP's r²SCAN+rVV10 gave the saddles' heights over their two ends within 0.008 eV of this program's on average (1.0% of their mean size), and 0.04 eV at worst."], "search": "The learned potential PET-MAD relaxed 68 starts, and then 32 changes to the lowest. Another learned potential relaxed the lowest again. DFT relaxed 4 of the proposed structures.", "reaction": "H2O(g) → H2O*", "its_energy_eV": {"covered": {"rev-vdW-DF2": -0.72, "r²SCAN+rVV10": -0.92, "optB88-vdW": -0.75, "RPBE": -0.2, "range": "0.72 eV, 111% of their mean size (0.20 eV without RPBE)", "signs": "agree"}, "clean": {"rev-vdW-DF2": -0.65, "r²SCAN+rVV10": -0.8, "optB88-vdW": -0.65, "RPBE": -0.23}}, "rise_from_the_clean_face_eV": {"rev-vdW-DF2": -0.07, "r²SCAN+rVV10": -0.12, "optB88-vdW": -0.09, "RPBE": 0.03, "range": "0.15 eV, of values near zero (0.05 eV without RPBE)", "signs": "too near zero to tell"}, "in_rev-vdW-DF2": {"bonded": "O to 1 Rh", "bonded_on_the_clean_face": "O to 1 Rh", "bonds_to_the_slab_Å": {"O1–Rh(s)": [2.23]}, "own_bonds_Å": {"O1–H2": 0.98, "O1–H3": 0.98}, "bader_charge_e": 0.08, "bader_charges_e": {"O1": -1.08, "H2": 0.58, "H3": 0.58}, "work_function_eV": {"the_layer_alone": 5.68, "with_it": 5.43}, "wavenumbers_cm-1": "107 145 259 280 562 668 1533 3453 3556", "to_the_nearest_spectators_Å": ["H2–Cl(l) 2.38", "H3–Cl(l) 2.68", "H3–Cl(l) 3.43"], "structure_Å": "O1 0.00 0.00 1.38; H2 0.64 0.51 1.93; H3 0.22 -0.95 1.49; Rh(s) 0.38 0.59 -0.74; Cl(l) 1.95 2.49 1.90; Cl(l) 0.39 -3.62 1.66; Cl(l) 3.51 -1.89 1.23"}, "run_times": ["a search for a fragment's layers with the learned potential PET-MAD (90 atoms): 3,252 s on 16 vCPUs (AMD EPYC).", "anneals by molecular dynamics, and relaxations with a learned potential, and not DFT (78 atoms): 102 s on one shared H100.", "relaxations with a learned potential, and not DFT, 2 runs (78 to 81 atoms): 1 s each on one shared H100.", "rev-vdW-DF2 relaxation of a slab in our DFT code, 8 runs (78 to 81 atoms): 75 to 516 s each on 16 vCPUs (AMD EPYC, Intel Xeon).", "rev-vdW-DF2 single point on a slab in our DFT code, with a search for lower electronic states, 4 runs (78 to 81 atoms): 28 to 529 s each on 16 vCPUs (AMD EPYC, Intel Xeon).", "a search for a fragment's poses with the learned potential PET-MAD (75 atoms): 147 s on 16 vCPUs (AMD EPYC).", "a search for a fragment's poses among spectators with the learned potential PET-MAD (81 atoms): 289 s on 16 vCPUs (AMD EPYC).", "r²SCAN+rVV10 single point on a slab in our DFT code, with a search for lower electronic states, 2 runs (78 to 81 atoms): 156 to 184 s each on 16 vCPUs (AMD EPYC, Intel Xeon).", "optB88-vdW single point on a slab in our DFT code, with a search for lower electronic states, 2 runs (78 to 81 atoms): 44 to 126 s each on 16 vCPUs (AMD EPYC, Intel Xeon).", "RPBE single point on a slab in our DFT code, with a search for lower electronic states, 2 runs (78 to 81 atoms): 46 to 55 s each on 16 vCPUs (AMD EPYC).", "rev-vdW-DF2 force constants of an adsorbate by finite differences in our DFT code (81 atoms): 384 s on 16 vCPUs (Intel Xeon)."]}